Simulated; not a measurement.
{"formula": "La4GeSe3", "space_group": "I4/mmm", "property": "electric field gradients and quadrupole couplings", "method": {"name": "r²SCAN+rVV10", "program": "dft", "known_error": "In our tests on 74 crystals, 83 quadrupole couplings of various elements lay typically 10% from the measured ones, and within 25% four times in five, though small ones can be far off."}, "notes": ["The gradients are for atoms at rest. Vzz is the tensor's principal value of largest size. A coupling is the size of eQVzz/h, for the isotope's tabulated quadrupole moment Q (Stone, IAEA, INDC(NDS)-0833, 2021). A site's number counts its element's sites in the structure's order."], "caution": "Some of these results are doubtful; see the notes after them.", "structure": {"cell": {"a": 6.123, "c": 12.289}, "sites": [["La", "4c", 0, 0.5, 0], ["La", "4e", 0, 0, 0.2456], ["Ge", "2a", 0, 0, 0], ["Se", "2b", 0, 0, 0.5], ["Se", "4d", 0, 0.5, 0.25]], "relaxed_in": "r²SCAN+rVV10", "starting_structure": "a calculated one from the Alexandria database"}, "values": {"sites": {"La1": {"Vzz_1e21_V_per_m2": -10.1, "asymmetry": 0.08, "Vzz_axis": "at right angles to c (towards a neighbouring Ge)", "isotope": "139La", "quadrupole_coupling_size_MHz": 50.1, "highest_NQR_line_MHz": 10.7}, "La2": {"Vzz_1e21_V_per_m2": -4.6, "asymmetry": 0.0, "Vzz_axis": "along c (along its bonds to Ge and Se)", "isotope": "139La", "quadrupole_coupling_size_MHz": 22.9, "highest_NQR_line_MHz": 4.91}, "Ge": {"Vzz_1e21_V_per_m2": -2.66, "asymmetry": 0.0, "isotope": "73Ge", "quadrupole_coupling_size_MHz": 12.6, "highest_NQR_line_MHz": 2.1}, "Se1": {"Vzz_1e21_V_per_m2": 3.43, "asymmetry": 0.0}, "Se2": {"Vzz_1e21_V_per_m2": -0.85, "asymmetry": 0.0}}}, "ground_state": {"method": "r²SCAN+rVV10", "program": "dft", "energy_above_hull_meV_per_atom": 0, "magnetic_order": "none"}, "notes_on_the_results": {"notes": ["At Ge, Se1 and Se2, a coarser mesh of k-points may change the gradient by up to a quarter, or by 0.04 × 10²¹ V/m² where it is small."]}, "run_times": {"this_property": ["r²SCAN+rVV10 single point with electric field gradients, 2 runs (8 atoms): 10 s (864 k-points) and 17 s (2,025 k-points) on 16 vCPUs (AMD EPYC)."]}}